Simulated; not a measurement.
{"formula": "Hg2P3Br", "space_group": "Pbcn", "property": "orbital make-up of the electronic states", "method": {"name": "r²SCAN, with Löwdin's projections of the states", "program": "our DFT code", "known_error": "In our tests on 61 crystals, our DFT code and VASP agreed within 0.05 eV on a centre and 1 point on a share nine times in ten, but another choice of orbitals often changes a share by 10 to 60% of itself, and typically moves a centre by 0.1 eV, or by 0.3 for an early metal's d and 0.7 for a metal's p."}, "notes": ["Our DFT code projects the states on free atoms' orbitals, made orthogonal by Löwdin's method, and our own script averages over energy, so counts and shares are approximate.", "A shell's centre is the mean energy of the middle 80% of its filled states, over all its element's atoms, and its marks are the means around their 10% and 90% points. Its count includes its share of the bonds, so a formally empty shell has one too.", "Energies are from the valence-band top, and states are counted down to −17 eV. A shell may have gaps between its marks, so its centre is a mean and needn't be a level. Weight in a distant band can pull a mark far out, and the centre too.", "The shares of the highest filled and the lowest empty state are means over any states that are degenerate with them. Those within 0.3 eV can differ, since a flatter band nearby can outweigh that state.", "These states are calculated without spin–orbit coupling, which would split Br 4p and Hg 5d.", "The remaining notes are on the crystal's structure and ground state.", "The gap in r²SCAN is typically 20 to 30% too narrow, by our tests."], "caution": "Some of these results are doubtful; see the notes after them.", "values": {"filled_shells": {"Hg 5d": {"electrons_per_atom": 9.9, "centre_eV": -6.76, "lower_mark_eV": -7.7, "upper_mark_eV": -6.0}, "P 3p": {"electrons_per_atom": 3.6, "centre_eV": null, "lower_mark_eV": null, "upper_mark_eV": -0.9}, "Br 4p": {"electrons_per_atom": 5.7, "centre_eV": -1.93, "lower_mark_eV": -4.0, "upper_mark_eV": -1.0}}, "shares_within_0.3_eV_of_the_valence_band_top_percent": {"P 3p": 81, "Br 4p": 5, "Hg 5d": 2, "the rest": 12}, "shares_within_0.3_eV_of_the_conduction_band_bottom_percent": {"P 3p": 39, "Br 4p": 4, "Hg 5d": 2, "the rest": 56}, "shares_of_the_highest_filled_state_percent": {"P 3p": 85, "Hg 5d": 2, "Br 4p": 2, "the rest": 11}, "shares_of_the_lowest_empty_state_percent": {"P 3p": 32, "Br 4p": 5, "Hg 5d": 1, "the rest": 62}}, "structure": {"cell": {"a": 8.087, "b": 9.019, "c": 7.887}, "sites": [["Hg", "8d", 0.2158, 0.1724, 0.1065], ["P", "4c", 0, 0.3203, 0.25], ["P", "8d", 0.1128, 0.4833, 0.4232], ["Br", "4c", 0, 0.8862, 0.25]], "relaxed_in": "r²SCAN", "starting_structure": "a calculated one from the Materials Project"}, "ground_state": {"method": "r²SCAN", "program": "our DFT code", "energy_above_hull_meV_per_atom": 0, "magnetic_order": "none"}, "notes_on_the_results": {"notes": ["Part of P 3p lies far down, among the s bands, which pull its lower mark down to −9.2 eV, and can pull its centre too, which comes out at −3.83 eV, so neither is given as a value.", "The rest of the states lies in shells that aren't named, such as most elements' outer s, or in no orbital, as between the atoms. At the conduction-band bottom it is so large that the named shells are a poor description. Most metals' empty p shells aren't projected on, so their neighbours' counts and shares take in part of that weight.", "The remaining notes are on the crystal's structure and ground state.", "Learned potentials relaxed some other structures of this formula and put them higher, and DFT didn't calculate them, so one may still be lower."]}, "run_times": {"this_property": ["Our DFT code, r²SCAN single point with density of states (24 atoms, 36 k-points, 294-point k-mesh for the density of states): 48 s on 16 vCPUs (AMD EPYC)."]}}